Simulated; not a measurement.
{"formula": "Li", "space_group": "P6_3/mmc", "property": "optical response and colour of a metal", "method": {"name": "r²SCAN", "program": "dft", "known_error": "In our tests on 21 metals, its reflectance near 633 nm missed the measured one by 4 percentage points in the median, but by 19 to 28 in copper, TiN and AuAl₂, and in an earlier test by 38 in VN."}, "notes": ["The spectrum is that of independent particles, without local fields or spin–orbit coupling. The free electrons' damping isn't calculated, but taken as 0.1 eV. The transitions between bands are smeared by 0.1 eV, and their lifetimes, which would smooth peaks and dips, are left out.", "A reflectance is a flat surface's at normal incidence, and the colour is that of its mirror reflection in daylight. They and ε are means over polarisations. The film is free-standing and has that mean ε, and the sunlight is AM1.5G. The sphere is far smaller than the wavelength, and a value for a range is a mean over photon energy.", "The lowest plasmon is taken as the first energy at which ε₁ rises through zero with an ε₂ under 2, or under 5 if that zero is sharp. The strongest peak of energy loss can lie far higher."], "structure": {"cell": {"a": 3.103, "c": 5.033}, "sites": [["Li", "2c", "1/3", "2/3", 0.25]], "relaxed_in": "r²SCAN", "starting_structure": "a calculated one from the Materials Project"}, "values": {"unscreened_plasma_energy_of_free_electrons_eV": 6.73, "least_unscreened_plasma_energy_over_polarisations_eV": 6.63, "polarisation_of_plasmon_and_onset": "none, as they are those of the mean ε", "lowest_plasmon_eV": 7.37, "interband_onset_eV": 0.97, "reflectance_percent": {"450 nm": 93, "550 nm": 93, "633 nm": 92, "650 nm": 92}, "permittivity_at_633_nm": {"ε1": -12, "ε2": 1.8}, "interband_ε2": {"0.5 eV": 0.02, "0.75 eV": 0.05, "1 eV": 1.6, "1.25 eV": 6.6, "1.5 eV": 3.3, "2 eV": 1.1, "3 eV": 0.26, "5 eV": 0.6}, "plasmonic_quality_−ε1/ε2_at_633_nm": 6.4, "colour_CIELAB": {"L*": 97, "a*": 0, "b*": 0, "C*": 0}, "sunlight_absorbed_by_an_opaque_piece_percent": 8, "daylight_through_a_10_nm_film_percent": 68, "width_of_hyperbolic_range_eV": 0.0, "absorption_of_a_small_sphere_in_water_um2_per_um3": {"400 to 700 nm": 70, "700 to 1350 nm": 2.0}, "mean_interband_ε2_from_800_to_2500_nm": 2.7}, "measured": ["Measured on Li (Im-3m): plasma energy 6.4 eV (Drude fit to optical data).", "Measured on Li (Im-3m): plasma energy 6.4 eV (by fitting optical data)."], "ground_state": {"method": "r²SCAN", "program": "dft", "energy_above_hull_meV_per_atom": 0, "magnetic_order": "none"}, "notes_on_the_results": {"notes": ["The free electrons' plasma energy is 6.73 eV (6.6 across c and 6.9 along c). With the transitions between bands, the lowest plasmon lies at 7.37 eV, where the mean ε₁ rises through zero and ε₂, with the free electrons' part, is 0.31. By axis, the lowest plasmons are: 7.42 eV across c and 7.31 eV along c.", "Up to 8 eV, the mean ε₂ of the transitions between bands has local peaks of 7.4 at 1.2 eV and 0.61 at 5.4 eV. It first reaches 1 at 0.97 eV. A clear window, in which it stays under 1 just above the plasmon, is looked for only where the plasmon lies under 5 eV.", "At 633 nm, depending on the polarisation, it reflects 90% across c and 97% along c, a contrast of 7 points.", "Between 0.5 and 5 eV, a small sphere of it in water absorbs with its most prominent peak at 3.27 eV, where its cross-section for each volume is 798 μm² per μm³ and ε is −3.5 + 0.31i for the polarisation that absorbs most. The sphere's plasmon needs ε₁ near −3.5 and a small ε₂.", "From 7.32 eV to 7.41 eV, ε₁ is negative for one polarisation and positive for another. But to count as hyperbolic it has to be larger in size than ε₂ in both, and no such range is 0.05 eV wide. Within that stretch it comes nearest at 7.35 eV, where ε is −0.02 + 0.34i across c and 0.01 + 0.26i along c."]}, "run_times": {"this_property": ["r²SCAN single point with independent-particle optics (2 atoms, 1,764 k-points, 17 bands, k·p interpolation between the k-points): 8 s on 4 vCPUs (AMD EPYC)."]}}